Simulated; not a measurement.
{"formula": "Ca3MgCu", "space_group": "P2_1/m", "property": "Bader charges", "method": {"name": "r²SCAN, with Bader's analysis of the density", "program": "our DFT code", "known_error": "In our tests on over 100 crystals, our DFT code's and VASP's mean charges of an element differed by 0.01 e in the median, and by about 0.3 e at most, in perchlorates, where our DFT code's match a calculation with all the electrons."}, "notes": ["Sites are numbered by element in the order of the structure's list, and are given only where an element's atoms differ by 0.05 e or more.", "A Bader charge is not an oxidation state: in a salt it's usually smaller, and in an alloy it also counts how the atoms share the space.", "Our own script averages the atoms' charges, and gives any maximum of the density on a bond between two like atoms of a non-metal or metalloid to those atoms.", "Electrons between the atoms, as in an electride, count as an atom's unless the density has a maximum there."], "values": {"mean_charges_e": {"Ca": 1.18, "Mg": -2.05, "Cu": -1.48}, "charges_of_unlike_sites_e": {"Ca1": 1.22, "Ca2": 1.06, "Ca3": 1.25}, "mean_basin_volumes_Å3": {"Ca": 19.8, "Mg": 63.0, "Cu": 33.8}}, "structure": {"cell": {"a": 8.784, "b": 4.236, "c": 9.01, "beta": 111.4}, "sites": [["Ca", "2e", 0.0485, 0.25, 0.2266], ["Ca", "2e", 0.3153, 0.25, 0.9133], ["Ca", "2e", 0.6789, 0.25, 0.4226], ["Mg", "2e", 0.6503, 0.25, 0.792], ["Cu", "2e", 0.0506, 0.25, 0.5686]], "relaxed_in": "r²SCAN", "starting_structure": "a calculated one from the Alexandria database"}, "ground_state": {"method": "r²SCAN", "program": "our DFT code", "energy_above_hull_meV_per_atom": 63, "magnetic_order": "none"}, "run_times": {"this_property": ["Our DFT code, r²SCAN single point with Bader charges (10 atoms, 300 k-points): 15 s on 16 vCPUs (AMD EPYC)."]}}